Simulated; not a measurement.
{"formula": "Sc2W3O12", "space_group": "Pbcn", "property": "point defect", "of": {"defect": "Mg on Sc's site"}, "method": {"name": "HSE06 supercell at one k-point, with the atoms held where r²SCAN left them after a search in PBEsol, and corrected for its size", "program": "VASP 6.6.1, with our DFT code for the band gap and the permittivities, and pydefect 0.10.1 for the correction", "known_error": "Only two deep acceptors' levels were checked, which were 0.06 and 0.13 eV deeper than measured; it binds localised holes less deeply than our study in r²SCAN, by up to 2 eV in the widest gaps."}, "notes": ["Charges from +1 to −1 were calculated, in a supercell of 68 atoms whose images lie 9.6 Å apart. There, at one mean-value k-point, away from Γ, VASP relaxed eleven defect structures with PBEsol, and then, with r²SCAN, the best at each charge that the defect held. A relaxation stops, often at its first step in the second functional, once it is predicted to gain under 4 meV more in the first or 8 meV in the second, and that gain is counted. One that runs out of steps may have up to 50 meV left. The size correction (after Kumagai and Oba) uses a static permittivity of 7.2 to 7.7 by axis.", "VASP then ran HSE06 on four of the defect's structures and on the perfect cell, with the atoms held. Those are the states that were stable in r²SCAN or might become so, and the hybrid hasn't tested any other charge. The valence-band top is the perfect cell's highest level, moved by r²SCAN's step from its k-point to the true top, and the gap of 5.7 eV is HSE06's by our DFT code. These values leave out spin–orbit coupling, which hardly changes the ground state's gap.", "This Mg has no valence electron left to give once the defect's charge is −1, so at +1 the further holes are on the host's atoms. Only the nearest neighbours are listed, so longer bonds may be left out.", "In such a compound of W, HSE06's gap may be too wide as well as too narrow, and the levels' depths err with it.", "The remaining notes are on the crystal's structure and ground state.", "In a wide-gap oxide of Ti, V, Nb, Ta, Mo or W, the gap in r²SCAN is typically 0 to 15% below the measured edge of absorption, by our tests."], "caution": "Some of these results are doubtful; see the notes after them.", "values": {"host_band_gap_eV": 5.75, "stable_charges": [1, -1], "transition_levels": [{"charges": "+1/-1", "above_valence_band_eV": 0.91, "below_conduction_band_eV": 4.83}]}, "structure": {"cell": {"a": 13.365, "b": 9.621, "c": 9.718}, "sites": [["Sc", "8d", 0.119, 0.2493, 0.0342], ["W", "4c", 0, 0.9755, 0.25], ["W", "8d", 0.1444, 0.3959, 0.3809], ["O", "8d", 0.0275, 0.3216, 0.4247], ["O", "8d", 0.0604, 0.1301, 0.8742], ["O", "8d", 0.0904, 0.0828, 0.1689], ["O", "8d", 0.1397, 0.4219, 0.9081], ["O", "8d", 0.1692, 0.3634, 0.2044], ["O", "8d", 0.2392, 0.3212, 0.4853]], "relaxed_in": "r²SCAN", "starting_structure": "a measured one from the Crystallography Open Database"}, "ground_state": {"method": "r²SCAN", "program": "our DFT code", "energy_above_hull_meV_per_atom": 0, "magnetic_order": "none"}, "notes_on_the_results": {"notes": ["As the Fermi level rises through the gap, the defect's charge goes from +1 to −1. (+1/−1) lies 0.91 eV above the valence-band top and 4.83 eV below the conduction-band bottom. It takes more than one electron at once (negative U), and there the charge 0 lies 0.19 eV higher.", "Counting from the valence-band top, the study from r²SCAN's energies, in the same gap, has (+1/0) unsettled at 0.34 eV; (0/−1) at 1.31 eV. That study's energy at a charge of 0 isn't plain r²SCAN's, whose self-interaction tends to spread a carrier. The trapped hole's energy is taken from its orbital, as calculated in the same structure without that carrier.", "At a charge of −1, it has 6 O at 2.07 to 2.11 Å, where Sc had 6 O at 2.07 to 2.12 Å. At a charge of +1, it has 6 O at 1.97 to 2.24 Å, where Sc had 6 O at 2.07 to 2.12 Å, and lies 0.4 Å off the site, and 3 O atoms have moved 0.7 to 0.9 Å off their sites, and two O have formed a bond of 1.51 Å.", "At a charge of +1, HSE06 leaves a force of 1.7 eV/Å, net of any in the perfect cell, on an atom, so that state might gain up to some tenths of an eV by relaxing. With self-interaction taken out, the study in r²SCAN traps a hole 1.31 eV from the valence-band top, at a charge of 0. Methods can differ by half an eV or more on such a carrier, even on one structure."]}, "run_times": {"this_property": ["Our DFT code, r²SCAN single point (68 atoms, 8 k-points): 11 s on 16 vCPUs (AMD EPYC).", "Our DFT code, HSE06 single point with band energies (68 atoms, 4 k-points, bands at 3 k-points): 7.9 min on 32 vCPUs (Intel Xeon).", "Our DFT code, r²SCAN single point with band energies (68 atoms, 3×3×3 k-mesh, bands at 4 k-points): 22 s on 16 vCPUs (AMD EPYC).", "Our DFT code, r²SCAN DFPT Γ-point phonons, permittivity and Born charges with their ground state (68 atoms, 8 k-points, further k-points of its own for the field's response): 5.4 min on 16 vCPUs (AMD EPYC).", "pydefect, finite-size charge corrections, 22 runs: 2 to 4 s each on 4 vCPUs, summing to 50 s.", "Its runs, timed or not, include those on the perfect crystal, and the semilocal search for the defect's structures."]}}